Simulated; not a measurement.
{"formula": "Y2SiO5", "space_group": "P2_1/c", "property": "point defect", "of": {"defect": "Y vacancy", "site": ["Y", "4e", 0.0268, 0.1253, 0.2325]}, "method": {"name": "r²SCAN supercell at one k-point, searched from several starting structures in PBEsol, corrected for its size, and set against HSE06's band edges", "program": "VASP 6.6.1, with our DFT code for the band edges and the permittivity, and pydefect 0.10.1 for the correction", "known_error": "This sort of defect wasn't checked systematically, but donors' levels deeper than 0.1 eV were 0.4 eV from measured ones on average, and anion vacancies' 0.6 eV, and localised holes were up to 0.8 eV too deep; formation energies were 0.5 eV off for Schottky and Frenkel pairs, nearly all in halides, and a like calculation of neutral oxygen vacancies was 0.8 eV off."}, "notes": ["The remaining notes are on the crystal's structure and ground state.", "The gap in r²SCAN is typically 20 to 30% too narrow, by our tests."], "caution": "Some of these results are doubtful; see the notes after them.", "values": {"host_band_gap_eV": 6.52, "stable_charges": null, "transition_levels": [{"charges": "-1/-2", "above_valence_band_eV": null, "below_conduction_band_eV": null}, {"charges": "-2/-3", "above_valence_band_eV": 2.17, "below_conduction_band_eV": 4.35, "kind": "hole localised at the defect"}], "formation_energy_with_fermi_level_at_valence_band_top_eV": {"+3": null, "+2": 3.39, "+1": 4.34, "0": 5.34, "-1": null, "-2": 8.31, "-3": 10.48}, "formation_energy_with_fermi_level_in_mid_gap_eV": 0.7, "growth_for_these_energies": {"favours_the_defect": "most", "chemical_potentials_from_elements_at_0_K_eV": {"Y": -8.22}, "in_equilibrium_with": ["O₂ gas at 1000 K and 1 bar", "solid Y₂Si₂O₇ from the Materials Project"]}, "opposite_growth": {"chemical_potentials_from_elements_at_0_K_eV": {"Y": -2.33}, "in_equilibrium_with": ["elemental Si", "solid Y₂O₃ from the Materials Project"], "adds_to_formation_energy_eV": 5.89}, "unpaired_electrons": {"-2": 1, "-3": 0}, "capture_of_a_carrier": {"charge_before": -2, "captures": "electron", "zero_phonon_line_eV": 4.35, "relaxation_energy_eV": 1.49, "mean_phonon_energy_meV": 46, "huang_rhys_factor": 32.5, "classical_barrier_to_nonradiative_capture_eV": 1.38, "emission_peak_if_radiative_eV": 2.87, "emission_width_at_300_K_eV": 0.73}}, "structure": {"cell": {"a": 9.051, "b": 6.872, "c": 6.689, "beta": 106.13}, "sites": [["Y", "4e", 0.0268, 0.1253, 0.2325], ["Y", "4e", 0.3763, 0.1394, 0.0621], ["Si", "4e", 0.2995, 0.5884, 0.0277], ["O", "4e", 0.1153, 0.6352, 0.9922], ["O", "4e", 0.1139, 0.119, 0.94], ["O", "4e", 0.292, 0.0713, 0.3404], ["O", "4e", 0.3747, 0.0487, 0.728], ["O", "4e", 0.3961, 0.7188, 0.5216]], "relaxed_in": "r²SCAN", "starting_structure": "a calculated one from the Open Quantum Materials Database"}, "ground_state": {"method": "r²SCAN", "program": "our DFT code", "energy_above_hull_meV_per_atom": 12, "magnetic_order": "none"}, "notes_on_the_results": {"notes": ["Charges from +3 to −3 were calculated, in a supercell of 64 atoms whose images lie 9.6 Å apart. There, at one mean-value k-point, away from Γ, VASP relaxed 55 defect structures with PBEsol, and then, with r²SCAN, the best at each charge that the defect held. A relaxation stops, often at its first step in the second functional, once it is predicted to gain under 4 meV more in the first or 8 meV in the second, and that gain is counted. One that runs out of steps may have up to 50 meV left. The size correction (after Kumagai and Oba) uses a static permittivity of 12.0 to 13.8 by axis. Of two sites it is on the one that is lowest at a charge of −3, by 0.73 eV in PBEsol. Its other charges were started only there, and on another site its levels may differ.", "Aligned by the mean electrostatic potential, HSE06's valence-band top lies 0.80 eV below r²SCAN's, and its conduction-band bottom 0.31 eV above r²SCAN's, whose gap is 5.41 eV with the supercell's settings. Unless it is said below, a deep level stays put while those edges move, so its depth changes by that edge's shift.", "The level (−1/−2) isn't given: a further hole may well be held like the one before it, but this method can't show how deeply. At the level (−2/−3) the hole is localised on a single O (one with 3 Y neighbours). Its energy is taken from the orbital that it empties, in the distorted cell with that orbital filled, since r²SCAN would spread it out, and moves with the valence-band top from r²SCAN to HSE06.", "At a charge of −3, its 7 nearest O (at first 2.23 to 2.52 Å away) move by 0.1 to 0.4 Å outwards. At a charge of 0, with one unpaired electron and 64% of the atoms' spin on one O, one O atom nearby moves 1.7 Å, and then has 1 O at 1.36 Å. At a charge of +1, one O atom nearby moves 2.3 Å, into the empty site, and then has 2 O at 1.45 to 1.51 Å. At a charge of +2, with one unpaired electron and 76% of the atoms' spin on one O, one O atom nearby moves 2.4 Å, into the empty site, and then has 2 O at 1.42 to 1.52 Å. At a charge of +3, one O atom nearby moves 2.1 Å, into the empty site, and then has 2 O at 1.40 to 1.46 Å, while one other O atom moves 1.2 Å towards the site, and 4 atoms have between them formed 3 O–O bonds of 1.40 to 1.50 Å. At a charge of −2 the defect has the localised hole. 78% of its orbital is on one O. The O's 3 bonds to Y, of 2.12 to 2.19 Å, lengthen by between 0.14 and 0.19 Å.", "At a charge of −2 the defect can capture an electron from the conduction-band bottom, which frees 4.35 eV. The atoms then move, by 3.3 amu^½ Å in mass-weighted distance, and give 1.49 eV to phonons, so the emission peaks at 2.87 eV. Of that relaxation, 0.48 eV is the correction for the cell's size, mostly for the ions' polarisation beyond it. The motion and its forces are only those within the cell. By the forces that set off that motion, the phonons' mean energy is 46 meV, and so the Huang–Rhys factor is 32. That makes the band 0.61 eV wide at half its height in the cold, and 0.73 eV at 300 K. The two states' parabolas cross 1.4 eV up, which is the classical barrier to capture without light. Any error in HSE06's gap passes into these energies. Stiff modes rule the phonons' mean energy, so the Huang–Rhys factor is a lower bound. The electron is taken from its band's edge, though by this method it first traps itself in this crystal, by 0.55 eV, which would lower the zero-phonon line by as much. In our tests in GaN, this method's emission peaks were 0.15 to 0.9 eV too low.", "At a charge of +3, +1 and −1 at least one starting structure didn't settle, or rearranged the whole cell, and is left out. At a charge of −1 or above, the vacancy's holes can bond the anions around it in many ways. So further starting structures brought those anions together, or moved one towards the empty site. The most promising new structures, if any, were also relaxed in r²SCAN, and count where it finds them clearly lower. A still lower one isn't ruled out.", "Where this defect's charge is +3, +2 or +1, an atom has left its site, or a carrier lies some way off, so the defect has no clear centre. The size correction's point charge is then put at whichever of several places, among the defect's parts, makes the correction largest. One point charge describes so extended a defect only roughly, so those energies and their levels are less sure.", "These further numbers aren't settled. A state at a charge of −1 isn't counted, since this method can't put a further, loosely held hole on the same footing as the trapped first one. If it is counted, then by r²SCAN's own states, at +3, +2, +1, 0, −1, −2 and −3, without the trapped one, the metastable (−1/−2) lies 1.67 eV above the valence-band top, and (0/−3) lies 1.71 eV above the valence-band top.", "By this method a hole also traps itself in the perfect crystal, by 0.96 eV, so no more than the rest of its depth binds it to the defect. Whether a charge more positive than −1 is stable isn't known, since that turns on an energy that this method can't give.", "These numbers aren't settled, and are only for information. The charges that came out stable are +3, +2, +1, 0, −2 and −3. With the Fermi level at the valence-band top, the formation energy came out at 8.06 eV or less at a charge of −1. A bound isn't a run's energy, but that of the next charge with a weakly bound carrier added.", "O₂ is taken as no richer than at 1000 K and 1 bar, and all else is at 0 K. With the Fermi level less than 3.03 eV below the conduction-band bottom its energy is below zero, so it would form until it had pushed the Fermi level back.", "The size correction reaches 2.1 eV, so the energy at a charge of −3 is less sure. Only the nearest neighbours are listed, so longer bonds may be left out. HSE06 often makes so wide a gap too narrow, by a few tenths of an eV or, in the widest, by over 2 eV, so levels may lie further from one edge or both than is given, and one just inside the true gap may be missed. The edges' error also passes into the formation energies of charged states, and of those with a shallow or localised carrier.", "At one or more charges, the potentials at the distant atoms, on which the correction for the supercell's size is aligned, disagree among themselves. So that correction is unusually uncertain there, and the values that it's likeliest to spoil aren't given.", "The remaining notes are on the crystal's structure and ground state.", "The crystal lies 12 meV per atom above another structure of this formula, a measured one (COD 1542007) in space group C2/c."]}, "run_times": {"this_property": ["Our DFT code, r²SCAN single point (32 atoms, 24 k-points): 12 s on 4 vCPUs (AMD EPYC).", "Our DFT code, HSE06 single point with band energies (32 atoms, 18 k-points, bands at 2 k-points): 91 s on 16 vCPUs (AMD EPYC).", "Our DFT code, r²SCAN single point with band energies (32 atoms, 54 k-points, bands at 4 k-points): 13 s on 16 vCPUs (AMD EPYC).", "Our DFT code, r²SCAN DFPT Γ-point phonons, permittivity and Born charges with their ground state (32 atoms, 24 k-points, further k-points of its own for the field's response): 72 s on 16 vCPUs (AMD EPYC).", "pydefect, finite-size charge corrections, 68 runs: 2 to 5 s each on 4 vCPUs, summing to 2.8 min.", "Its runs, timed or not, include those on the perfect crystal, and any on an element, but not those behind its hull of competing phases."]}}